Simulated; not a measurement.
{"formula": "HgGaAlSe2S2", "space_group": "C2", "property": "Bader charges", "method": {"name": "r²SCAN+rVV10, with Bader's analysis of the density", "program": "our DFT code", "known_error": "In our tests on over 100 crystals, our DFT code's and VASP's mean charges of an element differed by 0.01 e in the median, and by about 0.3 e at most, in perchlorates, where our DFT code's match a calculation with all the electrons."}, "notes": ["A Bader charge is not an oxidation state: in a salt it's usually smaller, and in an alloy it also counts how the atoms share the space.", "Our own script averages the atoms' charges, and gives any maximum of the density on a bond between two like atoms of a non-metal or metalloid to those atoms.", "The values leave out spin–orbit coupling.", "The remaining notes are on the crystal's structure and ground state.", "The gap in r²SCAN+rVV10 is typically 20 to 30% too narrow, by our tests."], "values": {"mean_charges_e": {"Hg": 0.51, "Ga": 1.21, "Al": 2.28, "Se": -0.92, "S": -1.08}, "mean_basin_volumes_Å3": {"Hg": 24.8, "Ga": 13.5, "Al": 5.8, "Se": 32.3, "S": 29.3}}, "structure": {"cell": {"a": 7.913, "b": 10.413, "c": 5.618, "beta": 133.74}, "sites": [["Hg", "2a", 0, 0, 0], ["Ga", "2a", 0, 0.5031, 0], ["Al", "2b", 0, 0.7436, 0.5], ["Se", "4c", 0.2194, 0.358, 0.4617], ["S", "4c", 0.2215, 0.6371, 0.9852]], "relaxed_in": "r²SCAN+rVV10", "starting_structure": "a calculated one from the Open Quantum Materials Database"}, "ground_state": {"method": "r²SCAN+rVV10", "program": "our DFT code", "energy_above_hull_meV_per_atom": 31, "magnetic_order": "none"}, "run_times": {"this_property": ["Our DFT code, r²SCAN+rVV10 single point with Bader charges (7 atoms, 245 k-points): 53 s on 4 vCPUs (Intel Xeon)."]}}